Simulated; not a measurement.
{"formula": "Ti12CuZn3", "space_group": "P4/mmm", "property": "magnetic ordering temperature, exchange couplings and magnons", "method": {"name": "r²SCAN linear response, with a classical Monte Carlo", "program": "The DFT code and UppASD 6.0.2"}, "notes": ["The spins are turned slightly, with all the electrons free to relax, and the energy is mapped on E = −Σ J e·e over pairs of unit vectors, so a positive J favours parallel spins.", "The response is on a k-mesh of 432 points, with 172 empty bands and a smearing of 0.1 eV.", "The model leaves out anisotropy, which can hold a collinear order against a small gain.", "The Curie–Weiss temperature is much rougher than an ordering temperature, and can have the wrong sign where couplings compete.", "A coupling's neighbours are the number of such pairs that an atom of its first site has, on average.", "An element's sites are numbered as they come in the structure.", "The remaining notes are on the crystal's structure and ground state.", "r²SCAN can give a metal moments that are too large, or that the real one lacks, and can choose the wrong order."], "caution": "Some of these results are doubtful; see the notes after them.", "structure": {"cell": {"a": 4.006, "c": 15.94}, "sites": [["Ti", "1a", 0, 0, 0], ["Ti", "1b", 0, 0, 0.5], ["Ti", "2g", 0, 0, 0.2483], ["Ti", "4i", 0, 0.5, 0.1228], ["Ti", "4i", 0, 0.5, 0.3744], ["Cu", "1c", 0.5, 0.5, 0], ["Zn", "1d", 0.5, 0.5, 0.5], ["Zn", "2h", 0.5, 0.5, 0.2483]], "relaxed_in": "r²SCAN", "starting_structure": "a calculated one from the Alexandria database"}, "values": {"neel_temperature_K": null, "mean_field_temperature_K": null, "curie_weiss_temperature_K": 58, "model_keeps_the_order": false, "magnon_bandwidth_meV": null, "mean_spins_with_what_they_induce_μB": {"Ti4": 1.02, "Ti5": 0.55}, "chief_couplings": [{"pair": "Ti4–Ti4", "distance_Å": 2.83, "neighbours": 4, "spins": "opposed", "J_meV": 0.52}, {"pair": "Ti4–Ti4", "distance_Å": 3.92, "neighbours": 1, "spins": "opposed", "J_meV": 1.41}, {"pair": "Ti4–Ti4", "distance_Å": 4.01, "neighbours": 2, "spins": "parallel", "J_meV": 1.06}, {"pair": "Ti4–Ti4", "distance_Å": 4.01, "neighbours": 2, "spins": "parallel", "J_meV": 0.29}, {"pair": "Ti4–Ti4", "distance_Å": 8.01, "neighbours": 2, "spins": "parallel", "J_meV": 1.87}, {"pair": "Ti4–Ti4", "distance_Å": 8.01, "neighbours": 2, "spins": "parallel", "J_meV": 0.02}, {"pair": "Ti5–Ti5", "distance_Å": 2.83, "neighbours": 4, "spins": "opposed", "J_meV": 1.02}, {"pair": "Ti5–Ti5", "distance_Å": 4.01, "neighbours": 2, "spins": "parallel", "J_meV": 2.1}, {"pair": "Ti5–Ti5", "distance_Å": 4.01, "neighbours": 1, "spins": "opposed", "J_meV": -1.92}, {"pair": "Ti5–Ti5", "distance_Å": 4.01, "neighbours": 2, "spins": "parallel", "J_meV": -0.12}, {"pair": "Ti5–Ti5", "distance_Å": 4.9, "neighbours": 4, "spins": "parallel", "J_meV": 1.8}, {"pair": "Ti5–Ti5", "distance_Å": 5.67, "neighbours": 2, "spins": "opposed", "J_meV": -3.96}, {"pair": "Ti5–Ti5", "distance_Å": 5.67, "neighbours": 2, "spins": "opposed", "J_meV": 1.78}, {"pair": "Ti5–Ti5", "distance_Å": 5.67, "neighbours": 4, "spins": "parallel", "J_meV": -0.17}, {"pair": "Ti5–Ti5", "distance_Å": 6.33, "neighbours": 8, "spins": "opposed", "J_meV": 1.86}, {"pair": "Ti4–Ti5", "distance_Å": 4.01, "neighbours": 1, "spins": "opposed", "J_meV": -2.08}, {"pair": "Ti4–Ti5", "distance_Å": 4.91, "neighbours": 4, "spins": "parallel", "J_meV": 1.09}, {"pair": "Ti4–Ti5", "distance_Å": 5.67, "neighbours": 2, "spins": "opposed", "J_meV": -3.68}, {"pair": "Ti4–Ti5", "distance_Å": 5.67, "neighbours": 2, "spins": "opposed", "J_meV": 0.79}]}, "ground_state": {"method": "r²SCAN", "program": "dft", "energy_above_hull_meV_per_atom": 48, "magnetic_order": "antiferromagnetic"}, "notes_on_the_results": {"notes": ["In this calculation it is a metal.", "All of one atom's couplings add up to: Ti4 +13.2, Ti5 +19.7 meV. In such a sum each counts as positive where it favours this order. The model fades them out between 7 and 14 Å, and each sum is of the faded ones, though the chief couplings are given whole. Couplings that aren't listed change these sums markedly. In the model, parallel spins lie 3.1 meV per spin above this order, with the structure held.", "Cooled in UppASD, the model ends in another collinear order, 12 meV per spin below this order. That gain is 59.9% of the cooled state's energy. In that state the Ti5–Ti5 pairs at 6.33 Å that are opposed in this order have a mean cosine of +1.00, and the Ti4–Ti4 pairs at 6.33 Å that are opposed in this order have a mean cosine of +1.00.", "In a classical Monte Carlo (UppASD) the cooled state orders at 141 K, against 160 K in mean field. Since that state isn't the collinear order that was calculated, neither of its temperatures is given as a value. Couplings from small turns may not hold so far from the calculated order, so they suggest only that turning some spins would lower it. Moments this small change their size as they turn, which the model leaves out, so the temperatures may be wrong by a factor of two or more."]}, "run_times": {"this_property": ["r²SCAN single point (16 atoms, 64 k-points, spin-polarised, light settings): 42 s on 4 vCPUs (Intel Xeon).", "r²SCAN single point with exchange couplings (16 atoms, 432 k-points, spin-polarised): 4.0 h on 16 vCPUs (Intel Xeon).", "UppASD, classical Heisenberg Monte Carlo temperature scan with the model's ground state (8 spins and 1,384 couplings per cell, supercells of some thousands of spins): 3.0 min on 16 vCPUs (AMD EPYC).", "Together these used 65 vCPU-hours."]}}